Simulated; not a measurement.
{"formula": "C6H14N4O6Zn", "space_group": "P-1", "property": "relaxed structure and formation energy", "method": {"name": "r²SCAN+rVV10", "program": "dft", "known_error": "On molecular and organic crystals with hydrogen in our tests, none with a Hubbard U, it put 14 formation energies 0.1 eV per atom below their measured enthalpies, and made volumes 5% too small, on average. Its competing phases and elements may have used any of our builds. Put on one zero, their energies agreed within 0.13 meV per atom in nine of ten, but about one magnetic run in fifty ended in another state."}, "notes": ["The hull is built from a list of measured and predicted phases of these elements, in the same method. Most of those were relaxed by a learned potential and then loosely by DFT, which in a few left the potential's cell as it was.", "The formation energy leaves out zero-point energy, which matters with so much hydrogen, and in our tests those of compounds rich in N–H bonds lay 0.06 to 0.19 eV per atom below their measured enthalpies.", "The cohesive energy is relative to free atoms, and not to free molecules.", "An organic compound can lie far above the hull and still keep, since its bonds change only over high barriers.", "The groups are judged by their atoms' distances, and leave out bonds to metals.", "A label such as C1 counts that element's sites, in the structure's order.", "The formation energy is relative to hcp Zn, graphite, O₂ molecules, N₂ molecules and H₂ molecules.", "Our list of phases has no other structure of this formula, so none was compared.", "In a crystal of molecules, the gap in r²SCAN+rVV10 was typically 35 to 45% narrower than by G₀W₀ in our tests."], "structure": {"cell": {"a": 7.29, "b": 7.783, "c": 10.502, "alpha": 81.98, "beta": 75.67, "gamma": 70.52}, "sites": [["Zn", "2i", 0.2379, 0.2355, 0.2438], ["C", "2i", 0.0607, 0.9558, 0.6654], ["C", "2i", 0.2192, 0.5644, 0.0682], ["C", "2i", 0.2354, 0.1209, 0.9124], ["C", "2i", 0.2385, 0.4164, 0.6004], ["C", "2i", 0.2809, 0.3775, 0.4584], ["C", "2i", 0.4383, 1.0076, 0.8465], ["O", "2i", -0.0016, 0.1619, 0.2544], ["O", "2i", 0.1239, 0.4594, 0.136], ["O", "2i", 0.2029, 0.2627, 0.4318], ["O", "2i", 0.3906, 0.4466, 0.3723], ["O", "2i", 0.4483, 0.925, 0.2394], ["O", "2i", 0.5066, 0.1648, 0.1209], ["N", "2i", 0.0639, 0.8847, 0.3685], ["N", "2i", 0.1992, 0.6191, 0.9447], ["N", "2i", 0.2576, 0.923, 0.616], ["N", "2i", 0.3372, 0.6228, 0.1184], ["H", "2i", 0.0099, 0.7985, 0.4375], ["H", "2i", 0.0913, 0.5953, 0.9112], ["H", "2i", 0.1026, 0.39, 0.6567], ["H", "2i", 0.129, 0.119, 0.8555], ["H", "2i", 0.211, 0.8578, 0.3286], ["H", "2i", 0.1897, 0.0655, 1.012], ["H", "2i", 0.2297, 0.2622, 0.9133], ["H", "2i", 0.2677, 0.7087, 0.8935], ["H", "2i", 0.2299, 0.5565, 0.6094], ["H", "2i", 0.3013, 1.0078, 0.5415], ["H", "2i", 0.3499, 0.7951, 0.6293], ["H", "2i", 0.3679, 0.5672, 0.2071], ["H", "2i", 0.3632, 0.3279, 0.6431], ["H", "2i", 0.4144, 0.7021, 0.0607]], "relaxed_in": "r²SCAN+rVV10", "before_relaxation": {"source": "a measured one from the Crystallography Open Database", "space_group": "P-1", "cell": {"a": 7.467, "b": 8.161, "c": 10.717, "alpha": 80.81, "beta": 73.64, "gamma": 71.71}, "sites": [["Zn", "2i", 0.2349, 0.2512, 0.247], ["C", "2i", 0.0566, 0.9469, 0.6658], ["C", "2i", 0.2197, 0.5655, 0.0656], ["C", "2i", 0.2495, 0.0994, 0.9092], ["C", "2i", 0.2614, 0.4095, 0.5874], ["C", "2i", 0.2808, 0.3745, 0.4513], ["C", "2i", 0.4462, 0.9972, 0.8397], ["O", "2i", 0.0018, 0.1727, 0.2619], ["O", "2i", 0.1327, 0.4568, 0.1318], ["O", "2i", 0.1992, 0.2694, 0.4341], ["O", "2i", 0.3812, 0.4374, 0.3584], ["O", "2i", 0.4472, 0.9341, 0.2457], ["O", "2i", 0.4996, 0.164, 0.1306], ["N", "2i", 0.0625, 0.9018, 0.3597], ["N", "2i", 0.1938, 0.6251, 0.9475], ["N", "2i", 0.2475, 0.9219, 0.6151], ["N", "2i", 0.3335, 0.6241, 0.1105], ["H", "2i", 0.023, 0.835, 0.406], ["H", "2i", 0.127, 0.596, 0.92], ["H", "2i", 0.142, 0.384, 0.64], ["H", "2i", 0.163, 0.094, 0.872], ["H", "2i", 0.175, 0.886, 0.336], ["H", "2i", 0.207, 0.05, 0.988], ["H", "2i", 0.237, 0.21, 0.91], ["H", "2i", 0.246, 0.689, 0.904], ["H", "2i", 0.267, 0.504, 0.596], ["H", "2i", 0.288, 0.979, 0.557], ["H", "2i", 0.316, 0.823, 0.634], ["H", "2i", 0.356, 0.588, 0.176], ["H", "2i", 0.367, 0.351, 0.612], ["H", "2i", 0.391, 0.69, 0.065]]}}, "values": {"formation_energy_eV_per_atom": -0.665, "energy_above_hull_meV_per_atom": 66, "cohesive_energy_eV_per_atom": 4.44, "band_gap_eV": 5.4, "gap_is_direct": false, "least_direct_gap_eV": 5.43, "density_g_per_cm3": 1.86, "volume_Å3_per_atom": 8.76, "magnetic_order": "none", "covalent_groups_of_non_metals_per_formula_unit": {"CH4N2O": 2, "C2H3O2": 2}, "dimensions_of_bonding": 0, "is_polar": false, "nearest_neighbours_Å": {"N–H": 1.01, "C–H": 1.09, "C–O": 1.24, "Zn–O": 1.96}, "neighbours": {"Zn": "5 O (4 at 1.96 to 2.01 and 1 at 2.39 Å)", "C1 and C2": "1 O at 1.27 to 1.28 Å and 2 N at 1.33 to 1.35 Å", "C3 and C4": "3 H at 1.09 to 1.10 Å and 1 C at 1.50 Å", "C5 and C6": "2 O at 1.24 to 1.30 Å (120 to 122° apart) and 1 C at 1.50 Å", "O1, O2, O3 and O6": "1 C at 1.27 to 1.30 Å and 1 Zn at 1.96 to 2.01 Å (C–O–Zn 99 to 128°)", "O4": "1 C at 1.24 Å", "O5": "1 C at 1.25 Å and 1 Zn at 2.39 Å (C–O–Zn 82°)", "N1, N2, N3 and N4": "2 H at 1.01 to 1.02 Å (120 to 122° apart) and 1 C at 1.33 to 1.35 Å", "H1, H2, H5 and H12": "1 N at 1.01 to 1.02 Å, facing 1 O at 1.87 to 1.95 Å (N–H···O 152 to 175°)", "H3, H4, H6, H7, H9 and H13": "1 C at 1.09 to 1.10 Å", "H8, H10, H11 and H14": "1 N at 1.01 Å, facing 1 O at 2.08 to 2.18 Å (N–H···O 144 to 164°)"}, "shortest_distances_of_other_pairs_Å": {"Zn–C": 2.54}, "lowest_mixture_of_other_formulas": [{"formula": "NH4CH2O2N", "space_group": "Ibam", "share_of_atoms": 0.532, "formation_energy_eV_per_atom": -0.731, "structure_is_from": "the Materials Project"}, {"formula": "(NH4)2CO3·H2O", "space_group": "Pnma", "share_of_atoms": 0.274, "formation_energy_eV_per_atom": -0.855, "structure_is_from": "OQMD"}, {"formula": "C", "share_of_atoms": 0.129}, {"formula": "ZnO", "space_group": "P6_3mc", "share_of_atoms": 0.065, "formation_energy_eV_per_atom": -1.665, "structure_is_from": "the Materials Project"}], "energy_above_that_mixture_meV_per_atom": 66}, "measured": ["The calculation began from the structure of COD 2004091 (Yar and Lessinger, Acta Crystallographica C, 1995, doi:10.1107/S0108270195006974).", "Measured: volume 9.57 Å³/atom (297 K, diffraction)."], "notes_on_the_results": {"notes": ["DFT reaches this structure both by itself and after a learned potential has taken the relaxation's first steps. No distortion of lower symmetry was looked for, except any that an order of spins or orbitals brings, so the crystal may be unstable against one.", "Its volume ends 8% smaller than in the measured structure from which it began. The calculation leaves out thermal and zero-point expansion.", "The strongest bonds, judged by their lengths, form separate ZnC₆O₆N₄H₁₄ groups, and the shortest contact between those is O–H at 1.94 Å. Between atoms other than H it is O–N at 2.87 Å.", "The relaxed crystal is itself among the listed phases, and the Materials Project or the COD lists a sample in its space group.", "No moments survive from a start with parallel spins.", "The band gap is indirect, from a point near k = (0.17, 0.1, 0.42) to Γ. At their nearest, the two edges' k-points lie 0.26 Å⁻¹ apart. The least direct gap lies at Γ. Here k is in the reciprocal axes of the conventional cell."]}, "run_times": {"relaxation_and_ground_state": ["The learned potential PET-MAD, first guess at the structure, which DFT may not use (62 atoms): 90 s on 4 vCPUs (AMD EPYC).", "r²SCAN+rVV10 single point, 2 runs (62 atoms, 18 k-points, spin-polarised): 10 to 13 s each on 16 vCPUs (AMD EPYC).", "r²SCAN+rVV10 relaxation, 5 runs (62 atoms): from 9 s (18 k-points, 2 steps) to 73 s (18 k-points, 18 steps) on 16 vCPUs, summing to 2.3 min.", "r²SCAN+rVV10 single point with band energies, 2 runs (62 atoms, 18 k-points): 8 s (bands at 22 k-points) and 19 s (bands at 93 k-points) on 16 vCPUs (AMD EPYC).", "Together these used 56 vCPU-minutes."]}}